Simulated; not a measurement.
{"formula": "Sc2AlGe", "space_group": "P2_1/m", "property": "plasma frequency and Fermi velocity", "method": {"name": "r²SCAN", "program": "The DFT code and BoltzTraP2 26.3.1", "known_error": "In our tests on 28 metals, its plasma frequencies missed the measured ones by 13% in the median and were mostly too high, most of all in the magnets Fe and FeSn, at 1.7 and 2.6 times the measured."}, "notes": ["BoltzTraP2 interpolated the bands from 355 irreducible k-points. The sums over the Fermi surface are at 300 K, without spin–orbit coupling. The plasma frequency is Drude's, unscreened. All electrons are taken to have one mean free path λ, which isn't calculated. Correlations that make electrons heavier are left out."], "values": {"plasma_frequency_eV": 3.18, "rms_fermi_velocity_1e5_m_per_s": 3.58, "resistivity_times_mean_free_path_1e-16_ohm_m2": 18.1, "lowest_plasma_frequency_eV": 1.85, "highest_plasma_frequency_eV": 4.47, "resistivity_times_mean_free_path_along_best_axis_1e-16_ohm_m2": 9.51, "resistivity_times_mean_free_path_along_worst_axis_1e-16_ohm_m2": 47.4}, "structure": {"cell": {"a": 5.51, "b": 3.82, "c": 7.972, "beta": 107.43}, "sites": [["Sc", "2e", 0.1939, 0.25, 0.4235], ["Sc", "2e", 0.7145, 0.25, 0.9352], ["Al", "2e", 0.6238, 0.25, 0.2925], ["Ge", "2e", 0.1327, 0.25, 0.7944]], "relaxed_in": "r²SCAN", "starting_structure": "a calculated one from the Alexandria database"}, "ground_state": {"method": "r²SCAN", "program": "dft", "energy_above_hull_meV_per_atom": 83, "magnetic_order": "none"}, "notes_on_the_results": {"notes": ["The plasma frequency is 4.47 eV along b, 2.62 at 11° from a and 1.85 at 11° from the normal to the ab plane, with a root mean square of 3.18. On their own k-mesh, these sums have 0.60 states per eV and atom at the Fermi level.", "The resistivity times λ is 9.51 × 10⁻¹⁶ Ω m² along b, 25.5 at 8° from a and 47.4 at 8° from the normal to the ab plane, with a harmonic mean of 18.1."]}, "run_times": {"this_property": ["r²SCAN single point with band energies, 3 runs (8 atoms, 270 k-points): from 7 s (bands at 140 k-points) to 9 s (bands at 320 k-points) on 16 vCPUs (AMD EPYC), summing to 25 s.", "BoltzTraP2, band interpolation and Boltzmann transport, 2 runs (8 atoms, 6 bands): 3 s (140 irreducible k-points) and 3 s (355 irreducible k-points) on 4 vCPUs (AMD EPYC).", "Together these used 7.1 vCPU-minutes."]}}